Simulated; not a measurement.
{"formula": "DyFeGe2", "space_group": "P2_1/m", "property": "electric field gradients and quadrupole couplings", "method": {"name": "r²SCAN", "program": "our DFT code", "known_error": "In our tests on 74 crystals, none a known magnet or with a U, 83 quadrupole couplings lay typically 10% from the measured ones, but small ones can be far off, and in four salts with nearly degenerate d orbitals Fe's Mössbauer splittings were mostly 1.6 to 3 times too large."}, "notes": ["The gradients are for atoms at rest. Vzz is the tensor's principal value of largest size. A coupling is the size of eQVzz/h, for the isotope's tabulated quadrupole moment Q (Stone, IAEA, INDC(NDS)-0833, 2021). A site's number counts its element's sites in the structure's order.", "The gradients are those of the magnetic state, whose order, uneven filling of the orbitals or slight distortion can give a site a gradient or an asymmetry that the structure's symmetry forbids. Where it makes a site's atoms differ, the largest is given. An NQR line leaves out the hyperfine field of that order, which would split it.", "In our tests on five metals of lanthanides with 4f in the core, each relaxed in both codes, our DFT code's and VASP's gradients at atoms other than the lanthanide and Pt differed by up to a quarter, and small ones and their asymmetries by more.", "Any hyperfine field from the 4f moments of Dy is left out.", "The remaining notes are on the crystal's structure and ground state.", "Dy is calculated as trivalent, with its 4f electrons held in the core, so their moment and levels are left out. Its PAW file is pslibrary's, regenerated with an added f projector that was set by agreement with VASP.", "r²SCAN puts the magnetic metals Cr, Fe and Co too low in energy beside many of their compounds, so one that has been made can seem unstable, most of all where that element is among its competing phases.", "r²SCAN can give a metal moments that are too large, or that the real one lacks, and can choose the wrong order."], "caution": "Some of these results are doubtful; see the notes after them.", "structure": {"cell": {"a": 4.31, "b": 4.183, "c": 8.274, "beta": 103.54}, "sites": [["Dy", "2e", 0.14, 0.25, 0.2156], ["Fe", "2e", 0.3706, 0.25, 0.6231], ["Ge", "2e", 0.4193, 0.25, 0.9057], ["Ge", "2e", 0.8002, 0.25, 0.4996]], "relaxed_in": "r²SCAN", "starting_structure": "a calculated one from the Materials Project"}, "values": {"sites": {"Dy": {"Vzz_1e21_V_per_m2": null}, "Fe": {"Vzz_1e21_V_per_m2": 3.16, "asymmetry": 0.41}, "Ge1": {"Vzz_1e21_V_per_m2": -11.2, "asymmetry": 0.44, "Vzz_axis": "at 31° to its shortest bond (to Fe)", "isotope": "73Ge", "quadrupole_coupling_size_MHz": 53.3, "highest_NQR_line_MHz": 8.74}, "Ge2": {"Vzz_1e21_V_per_m2": -2.21, "asymmetry": 0.9, "Vzz_axis": "at 32° to its shortest bond (to Fe)", "isotope": "73Ge", "quadrupole_coupling_size_MHz": 10.5, "highest_NQR_line_MHz": 1.63}}}, "ground_state": {"method": "r²SCAN", "program": "our DFT code", "energy_above_hull_meV_per_atom": 83, "magnetic_order_without_4f_moments": "antiferromagnetic"}, "notes_on_the_results": {"notes": ["In 10²¹ V/m², Vzz comes out as +3.74 (asymmetry 0.11) at Dy. That isn't given as a value, since the 4f electrons are frozen as a round shell, which leaves out their own gradient.", "By Löwdin's projections, Ge1's p orbital along the axis of Vzz holds 1.11 electrons, and the two across it 0.94 each on average; Ge2's p orbital along the axis of Vzz holds 1.07 electrons, and the two across it 0.99 each on average. These counts move charge from anions to cations, so they compare only between sites with like neighbours, and to about 0.03 electron. In our tests an imbalance of under 0.2 electron followed the gradient poorly.", "At Fe, a coarser mesh of k-points may change the gradient by up to a quarter, or by 0.04 × 10²¹ V/m² where it is small.", "Where the asymmetry is near 1, Vzz's sign and axis say little.", "The remaining notes are on the crystal's structure and ground state.", "The crystal's relaxation began in space group Cmcm with 8 atoms in the primitive cell, and didn't keep that symmetry.", "Against the structure on which the magnetic orders were first compared, the lowest one's relaxation strains the crystal by up to 3.1% and shifts atoms by up to 0.25 Å."]}, "run_times": {"this_property": ["Our DFT code, r²SCAN single point with electric field gradients, 2 runs (16 atoms, spin-polarised): 54 s (300 k-points) and 1.7 min (640 k-points) on 16 vCPUs (AMD EPYC).", "Our DFT code, r²SCAN single point (16 atoms, 300 k-points, spin-polarised): 65 s on 16 vCPUs (AMD EPYC).", "Together these used 59 vCPU-minutes."]}}